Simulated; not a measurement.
{"formula": "CuF", "space_group": "I4_1/amd", "property": "refractive index and optical absorption", "method": {"name": "r²SCAN by independent particles, moved to HSE06's gap, without excitons, local fields, phonons or spin–orbit coupling", "program": "dft", "known_error": "In our tests on 54 crystals with direct gaps over 1.2 eV, it missed the refractive index measured below the gap by 3% on average, while Abbe numbers were about a quarter too high, and absorption near the edge was often only half the measured."}, "notes": ["The onsets share the error of HSE06's gap. In our tests on 80 compounds of Cu or Ag, HSE06 missed the measured gap by 0.35 eV on average, and was usually too narrow.", "The remaining notes are on the crystal's structure and ground state.", "r²SCAN puts Cu's and Ag's filled d levels too high, so such a compound's gap is typically 1 to 2 eV too narrow, and can close."], "structure": {"origin_choice": 2, "cell": {"a": 5.41, "c": 7.54}, "sites": [["Cu", "8c", 0, 0, 0], ["F", "8e", 0, 0.25, 0.1669]], "relaxed_in": "r²SCAN", "starting_structure": "a calculated one from the Open Quantum Materials Database"}, "values": {"refractive_index_at_long_wavelengths": 2.06, "electronic_permittivity": 4.25, "refractive_index_at_589_nm": 2.22, "refractive_index_at_589_nm_by_polarisation": {"across c": 2.22, "along c": 2.21}, "birefringence_at_long_wavelengths": 0.011, "birefringence_at_589_nm": 0.011, "abbe_number": null, "onset_of_direct_absorption_at_1_per_μm_eV": 2.92, "onset_above_band_gap_eV": 0.32, "onset_of_direct_absorption_at_10_per_μm_eV": 3.22, "direct_absorption_at_589_nm_per_μm": 0, "efficiency_of_an_ideal_solar_cell_0.5_μm_thick_by_direct_absorption_percent": 5.4}, "ground_state": {"method": "r²SCAN", "program": "dft", "energy_above_hull_meV_per_atom": 244, "magnetic_order": "none"}, "notes_on_the_results": {"notes": ["Every transition is moved up by 1.27 eV, which makes the least direct gap 2.60 eV, as in HSE06. That is also its band gap.", "The transition across r²SCAN's least direct gap, at Γ, is forbidden or nearly so: its Kane energy 2|p|²/m is under 0.01 eV. The first transition at that point whose mean Kane energy is 1 eV or more lies 0.30 eV higher.", "Direct absorption that is under 1 per μm, but can still matter in a thick piece, begins at the least direct gap of 2.60 eV.", "Some polarisation reaches 1 per μm at 2.90 eV, and at 3.07 eV all of them do, a spread of 0.17 eV. By axis, it is first reached at 3.07 eV across c and 2.90 eV along c.", "Up to 10 eV, the mean ε₂, smoothed by 0.1 eV, has 5 peaks, of which the lowest in energy and the most prominent are 9.7 at 4.1 eV, 4.2 at 5.5 eV, 3.6 at 7.1 eV and 3.0 at 9.3 eV.", "The mean index rises by 0.1611 from 656 to 486 nm, for an Abbe number of 7.6, which doesn't count, since the crystal absorbs at or near those wavelengths.", "Sunlight (AM1.5G) offers 5.1 mA/cm² above the band gap of 2.60 eV, of which a film 500 nm thick on a mirror, with no reflection at its front, absorbs 2.6. With only the radiative loss of a perfect absorber with that gap, a film's efficiency would be 5.4%."]}, "run_times": {"this_property": ["HSE06 single point with band energies (8 atoms, 5×5×5 k-mesh, bands at 3 k-points): 20 s on 16 vCPUs (Intel Xeon).", "r²SCAN single point with independent-particle optics (8 atoms, 144 k-points, 72-point k-mesh for the optics, 77 bands, k·p interpolation between the k-points): 59 s on 4 vCPUs (Intel Xeon).", "r²SCAN single point with independent-particle optics (8 atoms, 144 k-points, 1 k-point for the optics, 11 empty bands): 12 s on 4 vCPUs (Intel Xeon).", "Together these used 10 vCPU-minutes."]}}